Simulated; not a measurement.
{"formula": "LiYF4", "space_group": "I4_1/a", "property": "infrared spectrum", "method": {"name": "r²SCAN, from the harmonic vibrations at Γ and the Born charges", "program": "dft", "known_error": "In our tests of r²SCAN on 200 measured infrared and Raman lines of 41 crystals, half of the frequencies were within 1.6% and nine in ten within 7%, soft ones worst, but no intensity was compared with a measurement."}, "notes": ["By symmetry, the optical modes are 3Ag + 5Bg + 5Eg, seen in Raman spectra alone; 4Au + 4Eu, seen in infrared spectra alone; and 3Bu, seen in neither.", "The lines are at their harmonic, transverse frequencies. Stability away from Γ wasn't calculated. Intensities are areas, averaged over directions and for a mole of the formula as it's written. A relative one has the largest as 100, and is null where symmetry forbids the line. Brackets give the direction of the field that is absorbed. Only the main shares of the kinetic energy are given.", "The remaining notes are on the crystal's structure and ground state.", "The gap of a halide in r²SCAN is typically 25 to 35% too narrow, by our tests."], "caution": "The crystal's structure or ground state is in some doubt; see the notes after the results.", "structure": {"origin_choice": 2, "cell": {"a": 5.158, "c": 10.73}, "sites": [["Li", "4a", 0, 0.25, 0.125], ["Y", "4b", 0, 0.25, 0.625], ["F", "16f", 0.1638, 0.0305, 0.794]], "relaxed_in": "r²SCAN", "starting_structure": "a measured one from the Crystallography Open Database"}, "values": {"infrared_active_lines": 8, "strongest_line_cm-1": 450, "its_intensity_km_per_mol": 504, "total_intensity_km_per_mol": 1826, "highest_polar_longitudinal_frequency_cm-1": 587, "lines": [{"frequency_cm-1": 142, "symmetry": "Eu (⊥ c)", "relative_intensity": 29, "raman_active": false, "kinetic_energy": "F 89%"}, {"frequency_cm-1": 151, "symmetry": "Eg", "relative_intensity": null, "raman_active": true, "kinetic_energy": "F 66%, Y 33%"}, {"frequency_cm-1": 151, "symmetry": "Ag", "relative_intensity": null, "raman_active": true, "kinetic_energy": "F 100%"}, {"frequency_cm-1": 176, "symmetry": "Bg", "relative_intensity": null, "raman_active": true, "kinetic_energy": "F 59%, Y 22%, Li 19%"}, {"frequency_cm-1": 198, "symmetry": "Eg", "relative_intensity": null, "raman_active": true, "kinetic_energy": "Y 57%, F 39%"}, {"frequency_cm-1": 201, "symmetry": "Au (∥ c)", "relative_intensity": 24, "raman_active": false, "kinetic_energy": "F 83%"}, {"frequency_cm-1": 237, "symmetry": "Bu", "relative_intensity": null, "raman_active": false, "kinetic_energy": "F 100%"}, {"frequency_cm-1": 243, "symmetry": "Bg", "relative_intensity": null, "raman_active": true, "kinetic_energy": "Y 51%, F 46%"}, {"frequency_cm-1": 253, "symmetry": "Au (∥ c)", "relative_intensity": 25, "raman_active": false, "kinetic_energy": "F 42%, Y 38%, Li 20%"}, {"frequency_cm-1": 262, "symmetry": "Ag", "relative_intensity": null, "raman_active": true, "kinetic_energy": "F 100%"}, {"frequency_cm-1": 293, "symmetry": "Eu (⊥ c)", "relative_intensity": 44, "raman_active": false, "kinetic_energy": "F 79%, Y 17%"}, {"frequency_cm-1": 323, "symmetry": "Eg", "relative_intensity": null, "raman_active": true, "kinetic_energy": "F 96%"}, {"frequency_cm-1": 327, "symmetry": "Eu (⊥ c)", "relative_intensity": 65, "raman_active": false, "kinetic_energy": "F 77%, Y 22%"}, {"frequency_cm-1": 329, "symmetry": "Bg", "relative_intensity": null, "raman_active": true, "kinetic_energy": "F 73%, Li 16%"}, {"frequency_cm-1": 358, "symmetry": "Bu", "relative_intensity": null, "raman_active": false, "kinetic_energy": "F 100%"}, {"frequency_cm-1": 364, "symmetry": "Au (∥ c)", "relative_intensity": 74, "raman_active": false, "kinetic_energy": "F 56%, Li 41%"}, {"frequency_cm-1": 370, "symmetry": "Au (∥ c)", "relative_intensity": 0, "raman_active": false, "kinetic_energy": "F 75%, Li 24%", "motion": "stretches Li–F"}, {"frequency_cm-1": 371, "symmetry": "Eg", "relative_intensity": null, "raman_active": true, "kinetic_energy": "F 67%, Li 22%"}, {"frequency_cm-1": 377, "symmetry": "Bg", "relative_intensity": null, "raman_active": true, "kinetic_energy": "F 85%"}, {"frequency_cm-1": 429, "symmetry": "Ag", "relative_intensity": null, "raman_active": true, "kinetic_energy": "F 100%"}, {"frequency_cm-1": 436, "symmetry": "Bg", "relative_intensity": null, "raman_active": true, "kinetic_energy": "Li 60%, F 36%", "motion": "stretches Li–F"}, {"frequency_cm-1": 448, "symmetry": "Bu", "relative_intensity": null, "raman_active": false, "kinetic_energy": "F 100%"}, {"frequency_cm-1": 450, "symmetry": "Eu (⊥ c)", "relative_intensity": 100, "raman_active": false, "kinetic_energy": "Li 88%", "motion": "stretches Li–F"}, {"frequency_cm-1": 473, "symmetry": "Eg", "relative_intensity": null, "raman_active": true, "kinetic_energy": "Li 67%, F 33%", "motion": "stretches Li–F"}]}, "ground_state": {"method": "r²SCAN", "program": "dft", "energy_above_hull_meV_per_atom": 0, "magnetic_order": "none"}, "notes_on_the_results": {"notes": ["Only a few kinds of bond are examined in naming a mode's motion, so it may also stretch others. The measured lines, matched by symmetry and order, are as quoted by Minisini et al. (arXiv:cond-mat/0504157).", "The Born charges, as means over directions and each element's atoms, are 1.10 for Li, 3.55 for Y and −1.16 for F. A line's dipole needn't follow from the mean Born charges, since their principal values run from −1.57 to −0.75 for F.", "The remaining notes are on the crystal's structure and ground state.", "Learned potentials relaxed some other structures of this formula and put them higher, and DFT didn't calculate them, so one may still be lower."]}, "run_times": {"this_property": ["r²SCAN DFPT Γ-point phonons, permittivity and Born charges with their ground state (12 atoms, 75 k-points, further k-points of its own for the field's response): 15 s on 16 vCPUs (AMD EPYC)."]}}